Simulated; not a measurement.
{"formula": "C18H20Cu2I2N2O4S2", "space_group": "P-1", "property": "effective masses", "method": {"name": "r²SCAN+rVV10 without spin–orbit coupling or phonons, as the bare bands' conductivity masses, averaged over each edge's carriers at 300 K", "program": "The DFT code and BoltzTraP2 26.3.1"}, "notes": ["A carrier's mass is the harmonic mean over directions.", "The distance to the next band is the least at one k-point, among the states within 0.1 eV of the edge.", "A density-of-states mass gives the effective density of states at 300 K, and can lie under the conductivity mass where a band isn't parabolic.", "Spin–orbit coupling on its heavy atoms can change the masses markedly.", "Values are capped at 50 mₑ. A heavier mass is only rough, and the interpolation's noise can make it far too light.", "Coordinates of k are in the reciprocal axes of the conventional cell.", "The remaining notes are on the crystal's structure and ground state.", "r²SCAN binds monovalent Cu in halides too weakly against divalent Cu and the metal, by 0.3 to 0.5 eV for each Cu atom in our tests against measurement. So it makes the real CuCl, CuBr and CuI unstable, and halides with less Cu too stable.", "r²SCAN+rVV10 puts Cu's and Ag's filled d levels too high, so such a compound's gap is typically 0.6 to 1.1 eV too narrow, and can close."], "caution": "Some of these results are doubtful; see the notes after them.", "values": {"electron_mass_mₑ": 7.1, "electron_masses_by_direction_mₑ": {"along a": 2.5, "at 4° from c": "over 50", "at 4° from the normal to the ac plane": "over 50"}, "electron_mass_within_layers_mₑ": 4.9, "electron_density_of_states_mass_mₑ": 6.8, "effective_density_of_conduction_states_at_300_K_per_cm3": 4.4e+20, "conduction_bottom_at": "zone-boundary point k = (0, 0.5, −0.5)", "distance_to_the_next_conduction_band_eV": 1.28, "hole_mass_mₑ": 11, "hole_masses_by_direction_mₑ": {"at 2° from a": 4.2, "at 4° from b": 34, "normal to the ab plane": "over 50"}, "hole_mass_within_layers_mₑ": 7.6, "hole_density_of_states_mass_mₑ": 8.4, "effective_density_of_valence_states_at_300_K_per_cm3": 6.1e+20, "valence_top_at": "zone-boundary point k = (0, 0.5, −0.5)", "distance_to_the_next_valence_band_eV": 0.09}, "structure": {"cell": {"a": 4.367, "b": 10.336, "c": 12.104, "alpha": 98.96, "beta": 92.94, "gamma": 95.49}, "sites": [["N", "2i", 0.0516, 0.3245, 0.0971], ["H", "2i", 0.1586, 0.5042, 0.8637], ["H", "2i", 0.0889, 0.4622, 0.317], ["H", "2i", 0.103, 0.7005, 0.2973], ["H", "2i", 0.1449, 0.7227, 0.5289], ["H", "2i", 0.2064, 0.5128, 0.0796], ["H", "2i", 0.2583, 0.5582, 0.5109], ["H", "2i", 0.3972, 0.0413, 0.8607], ["H", "2i", 0.4325, 0.6878, 0.2197], ["H", "2i", 0.4475, 0.4528, 0.2572], ["H", "2i", 0.4872, 0.6899, 0.5991], ["Cu", "2i", 0.3467, 0.0788, 0.5636], ["C", "2i", 0.092, 0.8989, 0.9279], ["C", "2i", 0.0738, 0.4648, 0.1387], ["C", "2i", 0.127, 0.124, 0.9956], ["C", "2i", 0.1458, 0.7695, 0.8636], ["C", "2i", 0.2268, 0.0239, 0.9204], ["C", "2i", 0.2234, 0.2677, 0.0127], ["C", "2i", 0.2351, 0.5005, 0.2561], ["C", "2i", 0.3089, 0.649, 0.2858], ["C", "2i", 0.3377, 0.663, 0.5225], ["O", "2i", 0.328, 0.7455, 0.7929], ["O", "2i", 0.4151, 0.3266, 0.9644], ["S", "2i", 0.4304, 0.3009, 0.5903], ["I", "2i", 0.1669, 0.0104, 0.3474]], "relaxed_in": "r²SCAN+rVV10", "starting_structure": "a measured one from the Crystallography Open Database"}, "ground_state": {"method": "r²SCAN+rVV10", "program": "dft", "energy_above_hull_meV_per_atom": 184, "magnetic_order": "none"}, "notes_on_the_results": {"notes": ["Electrons, whose edge lies at the zone-boundary point k = (0, 0.5, −0.5): 2.49 mₑ along a, 65 at 4° from c and 200 at 4° from the normal to the ac plane, with a harmonic mean of 7.11. Within the layers the mass runs from 2.49 mₑ along a to 160 at 23° from [011], with a harmonic mean of 4.91, or 4.75 with the heavier counted as 50. Their density-of-states mass, with all bands and valleys, is 6.76 mₑ. At the edge's own wavevector, the next band lies 1.54 eV higher. Among the states within 0.1 eV of the edge, that vertical distance falls to about 1.28 eV.", "Holes, whose edge lies at the zone-boundary point k = (0, 0.5, −0.5): 4.15 mₑ at 2° from a, 33.5 at 4° from b and 630 normal to the ab plane, with a harmonic mean of 11.0. Within the layers the mass runs from 4.15 mₑ at 2° from a to 45.1 at 23° from [011], with a harmonic mean of 7.60. Their density-of-states mass, with all bands and valleys, is 8.42 mₑ. At the edge's own wavevector, the next band lies 0.19 eV lower. Among the states within 0.1 eV of the edge, that vertical distance falls to about 0.09 eV.", "The gap of these bands, 0.29 eV, is well under HSE06's with spin–orbit coupling, 1.15, so their edges may be other states than the real ones, or have other shapes."], "on_the_method": {"known_error": "We have no test on bands as narrow as its electrons' and holes', whose masses depend strongly on the functional, and whose real carriers often hop as small polarons."}}, "run_times": {"this_property": ["r²SCAN+rVV10 single point with band energies, 4 runs (50 atoms, 56 k-points): from 27 s (bands at 61 k-points) to 66 s (bands at 320 k-points) on 16 vCPUs (AMD EPYC), summing to 3.4 min.", "BoltzTraP2, band interpolation and Boltzmann transport (50 atoms, 6 bands, 276 irreducible k-points): 4 s on 4 vCPUs (AMD EPYC).", "Together these used 55 vCPU-minutes."]}}